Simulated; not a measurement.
{"formula": "Rb3LaNp2O9", "space_group": "P-3m1", "property": "magnetic ground state among collinear orders", "method": {"name": "r²SCAN+U (U = 1 eV on Np)", "program": "dft", "known_error": "Our tests don't give its error for the magnetic order of a compound of Np or Pu, and it can choose the wrong order, or give one to a crystal that really has none."}, "notes": ["The moments are spins alone, and a site's is that within a sphere whose radius is about 0.4 of its atom's shortest bond.", "A label such as O2 counts that element's sites, in the structure's order.", "The values with spin–orbit coupling rest on a further run, with no atom moved and the spins started along c. All the others leave it out. A small change in an actinide's spin doesn't show that the coupling matters little.", "The moments on neptunium are the spins alone, without the orbital moment, which opposes the spin and is usually as large or larger. The real moments on neptunium, and their order, may be quite different, or they may vanish.", "With spin–orbit coupling a gap in r²SCAN+U is usually too narrow, so it needn't be nearer the real one than the gap without."], "caution": "Some of these results are doubtful; see the notes after them.", "structure": {"cell": {"a": 6.184, "c": 7.595}, "sites": [["Rb", "1a", 0, 0, 0], ["Rb", "2d", "1/3", "2/3", 0.3358], ["La", "1b", 0, 0, 0.5], ["Np", "2d", "1/3", "2/3", 0.8409], ["O", "3e", 0.5, 0, 0], ["O", "6i", 0.1803, 0.8197, 0.6874]], "relaxed_in": "r²SCAN+U (U = 1 eV on Np)", "starting_structure": "a calculated one from the Alexandria database"}, "values": {"magnetic_order": "antiferromagnetic", "kind_of_order_is_decided_in_this_method": true, "net_moment_μB_per_formula_unit": 0.0, "site_moments_μB": {"Np": [1.08, -1.08], "O2": [0.06, -0.06]}, "with_spin_orbit": {"sizes_of_spin_moments_μB": {"Np": 1.0}}, "without_it_on_the_same_k_points": {"sizes_of_spin_moments_μB": {"Np": 1.08}}, "list_of_orders": [{"order": "the ground state's order (spins opposed in all of the Np–Np pairs at 4.31 Å and all at 6.29 Å)", "energy_meV_per_magnetic_atom": -22}, {"order": "spins opposed in all of the Np–Np pairs at 4.31 Å and none at 6.29 Å", "energy_meV_per_magnetic_atom": -21}, {"order": "spins opposed in 2/3 of the Np–Np pairs at 4.31 Å and 1/3 at 6.29 Å", "energy_meV_per_magnetic_atom": -14.7}, {"order": "spins opposed in 2/3 of the Np–Np pairs at 4.31 Å and 2/3 at 6.29 Å", "energy_meV_per_magnetic_atom": -13.6}, {"order": "parallel spins", "energy_meV_per_magnetic_atom": 0}]}, "ground_state": {"method": "r²SCAN+U", "program": "dft", "energy_above_hull_meV_per_atom": 25}, "notes_on_the_results": {"notes": ["By their coarse meshes of k-points, the list's energies can be several meV off.", "Spins are opposed in all of the Np–Np pairs at 4.31 Å and in none at 6.18 Å. The spins form alternating (001) layers, 2.4 to 5.2 Å apart. The pairs that O bridges at over 140° are Np–O–Np at 4.31 Å (180°), all opposed.", "This is the lowest state found from nine collinear starts. The list's distances and energies, per Np, are from rougher runs with fewer k-points, on the structure relaxed from parallel spins. With the full k-points, and relaxed only where that promised a gain, this state lies 22 meV per Np below parallel spins. Relaxing this order promised next to no gain, so its structure is the one to which the parallel start relaxed. The list leaves out further states, from −7.7 up.", "The electrons with a U may settle in several states, and this is the lowest that a search found in this cell."]}}